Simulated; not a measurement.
{"formula": "Sr3MnTi2O9", "space_group": "P-3m1", "property": "relaxed structure and formation energy", "method": {"name": "r²SCAN+U (U = 1.7 eV on Mn and 1.4 eV on Ti)", "program": "dft", "known_error": "On oxides and halides with a U in our tests, it missed measured formation enthalpies by 0.03 eV per atom and volumes by 1% on average. Its competing phases and elements may have used any of our builds. Put on one zero, their energies agreed within 0.13 meV per atom in nine of ten, but about one magnetic run in fifty ended in another state."}, "notes": ["A learned potential took the relaxation's first steps, and DFT finished it. No distortion of lower symmetry was looked for, except any that an order of spins or orbitals brings, so the crystal may be unstable against one.", "The hull is built from a list of measured and predicted phases of these elements, in the same method. Most of those were relaxed by a learned potential and then loosely by DFT, which in a few left the potential's cell as it was.", "The energies of the metals with a U, and of O₂, F₂ and Cl₂, each have a shift that is fitted to measured formation enthalpies.", "A label such as Sr1 counts that element's sites, in the structure's order.", "The formation energy is relative to fcc Sr (ferromagnetic in r²SCAN, unlike the real metal; the moments lower that metal by about 8 meV per Sr atom), Mn's fitted energy, Ti's fitted energy and O₂'s fitted energy.", "Our list of phases has no other structure of this formula, so none was compared.", "Its gap is called direct or indirect in the zone of the magnetic cell, which is twice as large as the crystal's primitive cell and folds its bands.", "In our tests on oxides, the gap in r²SCAN with a U missed measured ones by 0.5 eV on average, and was about as often too wide as too narrow.", "r²SCAN+U can choose the wrong magnetic order, or give one to a crystal that really has none."], "caution": "Some of these results are doubtful; see the notes after them.", "structure": {"cell": {"a": 5.473, "c": 6.705}, "sites": [["Sr", "1a", 0, 0, 0], ["Sr", "2d", "1/3", "2/3", 0.3359], ["Mn", "1b", 0, 0, 0.5], ["Ti", "2d", "1/3", "2/3", 0.8301], ["O", "3e", 0.5, 0, 0], ["O", "6i", 0.1639, 0.8361, 0.6634]], "relaxed_in": "r²SCAN+U (U = 1.7 eV on Mn and 1.4 eV on Ti)", "before_relaxation": {"source": "a calculated one from the Alexandria database", "space_group": "P-3m1", "cell": {"a": 5.532, "c": 6.776}, "sites": [["Sr", "1a", 0, 0, 0], ["Sr", "2d", "1/3", "2/3", 0.3356], ["Mn", "1b", 0, 0, 0.5], ["Ti", "2d", "1/3", "2/3", 0.8307], ["O", "3e", 0.5, 0, 0], ["O", "6i", 0.1646, 0.8354, 0.6643]]}}, "values": {"formation_energy_eV_per_atom": -3.161, "energy_above_hull_meV_per_atom": 0, "band_gap_eV": 2.23, "gap_is_direct": false, "least_direct_gap_eV": 2.33, "density_g_per_cm3": 5.32, "volume_Å3_per_atom": 11.6, "magnetic_order": "antiferromagnetic", "kind_of_order_is_decided_in_this_method": true, "net_moment_μB_per_formula_unit": 0.0, "dimensions_of_bonding": 3, "is_polar": false, "nearest_neighbours_Å": {"Mn–O": 1.9, "Ti–O": 1.95, "Sr–O": 2.72}, "neighbours": {"Sr1": "12 O at 2.74 Å [SrO₁₂ cuboctahedron]", "Sr2": "12 O (3 at 2.72, 6 at 2.74 and 3 at 2.75 Å) [SrO₁₂ cuboctahedron]", "Mn": "6 O at 1.90 Å [MnO₆ octahedron]", "Ti": "6 O (3 at 1.95 and 3 at 1.96 Å) [TiO₆ octahedron]", "O1": "2 Ti at 1.95 Å (180° apart) and 4 Sr (2 at 2.74 and 2 at 2.75 Å)", "O2": "1 Mn at 1.90 Å, 1 Ti at 1.96 Å (Mn–O–Ti 180°) and 4 Sr (1 at 2.72 and 3 at 2.74 Å)"}, "shortest_distances_of_other_pairs_Å": {"Sr–Ti": 3.31, "Sr–Mn": 3.35, "Sr–Sr": 3.85, "Mn–Ti": 3.86, "Ti–Ti": 3.9}, "lowest_mixture_of_other_formulas": [{"formula": "Sr2MnTiO6", "space_group": "Fm-3m", "share_of_atoms": 0.667, "formation_energy_eV_per_atom": -3.01, "structure_is_from": "the Materials Project"}, {"formula": "SrTiO3", "space_group": "I4/mcm", "share_of_atoms": 0.333, "formation_energy_eV_per_atom": -3.459, "structure_is_from": "the Materials Project"}], "energy_above_that_mixture_meV_per_atom": -1}, "notes_on_the_results": {"notes": ["Through its 12 O, Sr1 shares faces with 6 Sr, 2 Mn and 6 Ti, and corners with 12 Sr. Through its 12 O, Sr2 shares faces with 6 Sr, 3 Mn and 5 Ti, and corners with 12 Sr. Through its 6 O, Mn shares faces with 8 Sr, and corners with 6 Ti. Through its 6 O, Ti shares faces with 8 Sr, and corners with 3 Mn and 3 Ti (Ti–O–Ti 180°).", "The relaxed crystal is itself among the listed phases, one from Alexandria.", "A non-collinear magnetic order, of which none was calculated, is likely to be lower.", "Occupations of the d shells' natural orbitals, out of 1 for each spin, with U = 1.7 eV on Mn and 1.4 eV on Ti: Mn, majority 0.99 × 3, 0.47, 0.46 and minority 0.32 × 2, 0.15, 0.14 × 2; Ti, 0.29, 0.28, 0.19 × 3 in both spins."]}, "run_times": {"relaxation_and_ground_state": ["The learned potential PET-OMat, first guess at the structure, which DFT may not use (15 atoms): 7 s on 4 vCPUs (AMD EPYC).", "r²SCAN+U single point, 4 runs: from 6 s (15 atoms, 72 k-points, light settings) to 13 s (30 atoms, 36 k-points, spin-polarised, light settings) on 4 vCPUs (AMD EPYC), summing to 37 s.", "r²SCAN+U single point, 4 runs (spin-polarised): from 7 s (30 atoms, 36 k-points, light settings) to 34 s (30 atoms, 144 k-points) on 16 vCPUs (AMD EPYC), summing to 60 s.", "r²SCAN+U relaxation (15 atoms, 72 k-points, spin-polarised, 5 steps): 9 s on 16 vCPUs (AMD EPYC).", "r²SCAN+U single point with band energies, 2 runs (30 atoms, 144 k-points, spin-polarised): 42 s (bands at 38 k-points) and 48 s (bands at 74 k-points) on 16 vCPUs (AMD EPYC).", "Together these used 45 vCPU-minutes."]}}